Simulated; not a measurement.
{"formula": "Mg4PdAg2In", "space_group": "R-3m", "property": "Bader charges", "method": {"name": "r²SCAN, with Bader's analysis of the density", "program": "our DFT code", "known_error": "In our tests on over 100 crystals, our DFT code's and VASP's mean charges of an element differed by 0.01 e in the median, and by about 0.3 e at most, in perchlorates, where our DFT code's match a calculation with all the electrons."}, "notes": ["A Bader charge is not an oxidation state: in a salt it's usually smaller, and in an alloy it also counts how the atoms share the space.", "Our own script averages the atoms' charges, and gives any maximum of the density on a bond between two like atoms of a non-metal or metalloid to those atoms.", "Electrons between the atoms, as in an electride, count as an atom's unless the density has a maximum there."], "values": {"mean_charges_e": {"Mg": 1.55, "Pd": -2.06, "Ag": -1.4, "In": -1.35}, "mean_basin_volumes_Å3": {"Mg": 6.3, "Pd": 31.4, "Ag": 28.8, "In": 33.1}}, "structure": {"cell": {"a": 4.681, "c": 23.27}, "sites": [["Mg", "6c", 0, 0, 0.1165], ["Mg", "6c", 0, 0, 0.3688], ["Pd", "3a", 0, 0, 0], ["Ag", "6c", 0, 0, 0.2496], ["In", "3b", 0, 0, 0.5]], "relaxed_in": "r²SCAN", "starting_structure": "a calculated one from the Alexandria database"}, "ground_state": {"method": "r²SCAN", "program": "our DFT code", "energy_above_hull_meV_per_atom": 22, "magnetic_order": "none"}, "run_times": {"this_property": ["Our DFT code, r²SCAN single point with Bader charges (8 atoms, 784 k-points): 19 s on 4 vCPUs (AMD EPYC)."]}}